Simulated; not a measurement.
{"material": "monolayer GeS on PdBi₂", "family": "contacts to monolayer semiconductors", "design": {"channel": "GeS", "contact": "PdBi2", "face": null}, "system": "monolayer GeS on PdBi₂", "channel": "GeS", "contact": "PdBi₂", "contact_structure": "β", "contact_face": "(001)", "method": "One unstrained sheet on a slab of the contact, relaxed in r²SCAN+rVV10 by our DFT code, with 0.1 eV of Gaussian smearing, from a structure that the learned potential PET-MAD had chosen and relaxed. The free sheet's HSE06 band edges, with spin–orbit shifts from r²SCAN in VASP, are placed by the electrostatic potential at the sheet's innermost atoms. The values are the cells' weighted mean.", "check_against_measurements": {"summary": "Against published spectra of 18 monolayers on clean conductors (such as those of Bruix et al.), hole barriers were 0.20 eV off (root mean square, and 0.64 at worst), and the change from one channel to another 0.13 eV off, while three monolayer transistors' electron barriers (Xing et al. and Liu et al.) were 0.16 to 0.63 eV under the calculated ones. The change from one contact to another is much less sure: in those spectra it was 0.23 eV off, no better than predicting no change (0.20), and in devices, mostly of thicker flakes that were calculated as one sheet, it was 0.34 eV off against 0.42, a gain that rests on one laboratory's series, with only 5 of 14 large calculated changes measured at half their size or more. One more measured contact gave no result, as its relaxation didn't settle. A later comparison, with one spectrum each of MoSSe, WSSe, PtTe₂, phosphorene, arsenene and PbI₂ (such as that of Sakano et al.), was worse: their hole barriers were 0.38 eV off (0.73 for phosphorene), and a change of channel 0.41 eV, against 0.73 for predicting none. Beyond those, only the dichalcogenides of Mo and W, PtSe₂, InSe and GaSe were compared. The other properties, the metallic compounds and most of the other contacts weren't.", "properties": {"electron barrier": {"bar": "missed, with an error of 0.23 eV in a change of contact in spectra, against 0.20 for predicting no change, though it met the bar in devices and, over all the spectra, for a change of channel", "least_change_taken_as_resolved": "0.45 eV"}, "hole barrier": {"bar": "missed, with an error of 0.23 eV in a change of contact in spectra, against 0.20 for predicting no change, though it met the bar in devices and, over all the spectra, for a change of channel", "least_change_taken_as_resolved": "0.45 eV"}}, "failed": {"a barrier's change between two contacts, against spectra": "an error in a change of 0.23 eV, against a bar of 0.40 and 0.20 for predicting no change, though it beat that against devices"}}, "limits": "This is an ideal, clean and static contact to an undoped sheet, unlike a metal that is evaporated straight onto one. The free sheet's edges are moved rigidly, which leaves out the contact's screening of the gap and the mixing of their states. Barriers read from transistors can be far lower. Only pure Fe, Co and Ni have spin, and no charge density wave is looked for, though a contact's free top layer can relax into one. The sheet can shift one thin slab's work function by up to about 0.3 eV.", "definitions": "The electron barrier is the sheet's conduction edge less the Fermi level, and the hole barrier the Fermi level less its valence edge. The spacing is between the two facing planes of atoms. The work of separation parts the two without letting either relax.", "free_sheet": {"structure": "puckered", "lattice_A": [3.532, 4.607], "ionisation_energy_eV": 5.555, "electron_affinity_eV": 3.155}, "values": {"electron_barrier_eV": 0.839, "hole_barrier_eV": 1.56, "work_function_of_slab_underside_eV": 3.855, "vacuum_level_change_on_adding_sheet_eV": 0.237, "rigid_work_of_separation_J_per_m2": 0.409, "spacing_between_outer_planes_A": 3.273}, "cells": [{"contact_thickness": "2 layers", "contact_strains": [0.0363, -0.0404], "area_A2": 146.46, "weight": 1, "values": {"electron_barrier_eV": 0.839, "hole_barrier_eV": 1.56, "work_function_of_slab_underside_eV": 3.855, "vacuum_level_change_on_adding_sheet_eV": 0.237, "rigid_work_of_separation_J_per_m2": 0.409, "spacing_between_outer_planes_A": 3.273}, "largest_force_eV_per_A": 0.025, "structure_from_learned_potential": {"cell_A": [[10.597, 0.0, 0.0], [0.0, 13.82, 0.0], [0.0, 0.0, 30.131]], "symbols": ["Ge", "Ge", "S", "S", "Ge", "Ge", "S", "S", "Ge", "Ge", "S", "S", "Ge", "Ge", "S", "S", "Ge", "Ge", "S", "S", "Ge", "Ge", "S", "S", "Ge", "Ge", "S", "S", "Ge", "Ge", "S", "S", "Ge", "Ge", "S", "S", "Bi", "Bi", "Bi", "Bi", "Bi", "Bi", "Bi", "Bi", "Bi", "Bi", "Bi", "Bi", "Bi", "Pd", "Pd", "Pd", "Pd", "Pd", "Pd", "Pd", "Pd", "Pd", "Pd", "Pd", "Pd", "Pd", "Bi", "Bi", "Bi", "Bi", "Bi", "Bi", "Bi", "Bi", "Bi", "Bi", "Bi", "Bi", "Bi", "Bi", "Bi", "Bi", "Bi", "Bi", "Bi", "Bi", "Bi", "Bi", "Bi", "Bi", "Bi", "Bi", "Pd", "Pd", "Pd", "Pd", "Pd", "Pd", "Pd", "Pd", "Pd", "Pd", "Pd", "Pd", "Pd", "Bi", "Bi", "Bi", "Bi", "Bi", "Bi", "Bi", "Bi", "Bi", "Bi", "Bi", "Bi", "Bi"], "positions_A": [[7.586, 2.2, 20.435], [9.36, 4.533, 23.079], [7.595, 2.926, 22.734], [9.368, 5.216, 20.753], [7.611, 6.832, 20.439], [9.373, 9.142, 23.087], [7.605, 7.538, 22.746], [9.376, 9.829, 20.756], [7.622, 11.459, 20.466], [9.374, 13.763, 23.074], [7.606, 12.156, 22.772], [9.364, 14.422, 20.725], [11.146, 2.192, 20.434], [12.903, 4.545, 23.049], [11.134, 2.938, 22.727], [12.903, 5.236, 20.712], [11.13, 6.839, 20.444], [12.91, 9.147, 23.061], [11.144, 7.538, 22.747], [12.912, 9.837, 20.733], [11.142, 11.44, 20.448], [12.878, 13.753, 23.131], [11.131, 12.139, 22.767], [12.895, 14.392, 20.784], [14.653, 2.18, 20.424], [16.425, 4.538, 23.05], [14.662, 2.932, 22.724], [16.438, 5.211, 20.714], [14.682, 6.836, 20.41], [16.438, 9.148, 23.073], [14.677, 7.541, 22.709], [16.44, 9.868, 20.75], [14.666, 11.482, 20.533], [16.438, 13.772, 23.099], [14.666, 12.153, 22.846], [16.42, 14.398, 20.746], [9.897, 3.18, 17.332], [6.564, 2.146, 17.151], [3.236, 1.079, 17.294], [0.062, -0.024, 17.136], [8.864, 6.343, 17.271], [5.719, 5.301, 17.08], [2.441, 4.299, 17.169], [8.065, 9.539, 17.312], [4.886, 8.491, 17.287], [1.497, 7.457, 17.19], [7.28, 12.773, 17.155], [4.15, 11.718, 17.25], [0.837, 10.6, 17.116], [0.276, 5.26, 15.472], [7.915, 4.216, 15.452], [4.362, 2.995, 15.454], [1.263, 2.172, 15.471], [9.976, 8.405, 15.478], [6.987, 7.583, 15.469], [3.649, 6.57, 15.483], [9.242, 11.485, 15.5], [6.078, 10.492, 15.456], [3.022, 9.68, 15.439], [8.711, 1.261, 15.47], [5.187, 0.06, 15.43], [2.211, 12.858, 15.429], [9.876, 3.203, 13.604], [6.551, 2.146, 13.745], [3.218, 1.103, 13.583], [0.036, -0.005, 13.765], [8.909, 6.37, 13.642], [5.728, 5.321, 13.813], [2.446, 4.34, 13.754], [8.107, 9.572, 13.614], [4.913, 8.502, 13.637], [1.542, 7.51, 13.776], [7.322, 12.796, 13.798], [4.158, 11.732, 13.634], [0.835, 10.651, 13.797], [8.56, 1.063, 10.515], [5.299, 0.0, 10.515], [2.038, 12.757, 10.515], [9.375, 11.694, 10.515], [7.744, 4.252, 10.515], [4.484, 3.189, 10.515], [1.223, 2.126, 10.515], [6.929, 7.442, 10.515], [3.668, 6.378, 10.515], [0.408, 5.315, 10.515], [6.114, 10.631, 10.515], [2.853, 9.568, 10.515], [10.19, 8.505, 10.515], [9.782, 3.189, 8.744], [6.522, 2.126, 8.744], [3.261, 1.063, 8.744], [0.0, 0.0, 8.744], [8.967, 6.378, 8.744], [5.706, 5.315, 8.744], [2.446, 4.252, 8.744], [8.152, 9.568, 8.744], [4.891, 8.505, 8.744], [1.63, 7.442, 8.744], [7.337, 12.757, 8.744], [4.076, 11.694, 8.744], [0.815, 10.631, 8.744], [8.56, 1.063, 7.0], [5.299, 0.0, 7.0], [2.038, 12.757, 7.0], [9.375, 11.694, 7.0], [7.744, 4.252, 7.0], [4.484, 3.189, 7.0], [1.223, 2.126, 7.0], [6.929, 7.442, 7.0], [3.668, 6.378, 7.0], [0.408, 5.315, 7.0], [6.114, 10.631, 7.0], [2.853, 9.568, 7.0], [10.19, 8.505, 7.0]]}, "structure_after_dft": {"cell_A": [[10.597, 0.0, 0.0], [0.0, 13.82, 0.0], [0.0, 0.0, 30.131]], "symbols": ["Ge", "Ge", "S", "S", "Ge", "Ge", "S", "S", "Ge", "Ge", "S", "S", "Ge", "Ge", "S", "S", "Ge", "Ge", "S", "S", "Ge", "Ge", "S", "S", "Ge", "Ge", "S", "S", "Ge", "Ge", "S", "S", "Ge", "Ge", "S", "S", "Bi", "Bi", "Bi", "Bi", "Bi", "Bi", "Bi", "Bi", "Bi", "Bi", "Bi", "Bi", "Bi", "Pd", "Pd", "Pd", "Pd", "Pd", "Pd", "Pd", "Pd", "Pd", "Pd", "Pd", "Pd", "Pd", "Bi", "Bi", "Bi", "Bi", "Bi", "Bi", "Bi", "Bi", "Bi", "Bi", "Bi", "Bi", "Bi", "Bi", "Bi", "Bi", "Bi", "Bi", "Bi", "Bi", "Bi", "Bi", "Bi", "Bi", "Bi", "Bi", "Pd", "Pd", "Pd", "Pd", "Pd", "Pd", "Pd", "Pd", "Pd", "Pd", "Pd", "Pd", "Pd", "Bi", "Bi", "Bi", "Bi", "Bi", "Bi", "Bi", "Bi", "Bi", "Bi", "Bi", "Bi", "Bi"], "positions_A": [[7.603, 2.236, 20.414], [9.365, 4.539, 23.017], [7.599, 2.928, 22.749], [9.353, 5.205, 20.68], [7.586, 6.835, 20.396], [9.373, 9.153, 23.014], [7.608, 7.546, 22.723], [9.388, 9.826, 20.679], [7.623, 11.456, 20.422], [9.376, 13.767, 23.014], [7.609, 12.159, 22.747], [9.372, 14.43, 20.669], [11.151, 2.221, 20.396], [12.896, 4.534, 23.024], [11.131, 2.932, 22.724], [12.888, 5.218, 20.688], [11.112, 6.835, 20.412], [12.906, 9.158, 22.992], [11.139, 7.544, 22.733], [12.911, 9.837, 20.66], [11.143, 11.466, 20.411], [12.901, 13.767, 23.04], [11.141, 12.155, 22.751], [12.913, 14.417, 20.693], [14.67, 2.232, 20.396], [16.428, 4.533, 23.036], [14.664, 2.932, 22.739], [16.427, 5.204, 20.697], [14.662, 6.825, 20.391], [16.439, 9.153, 23.002], [14.671, 7.548, 22.703], [16.443, 9.846, 20.672], [14.672, 11.477, 20.46], [16.443, 13.776, 23.02], [14.675, 12.157, 22.793], [16.435, 14.425, 20.672], [9.839, 3.172, 17.162], [6.498, 2.137, 17.119], [3.25, 1.073, 17.161], [0.003, -0.003, 17.127], [8.938, 6.346, 17.14], [5.702, 5.307, 17.119], [2.453, 4.293, 17.166], [8.132, 9.559, 17.176], [4.914, 8.5, 17.144], [1.599, 7.466, 17.127], [7.301, 12.776, 17.152], [4.118, 11.693, 17.13], [0.821, 10.627, 17.075], [0.4, 5.318, 15.376], [7.808, 4.235, 15.378], [4.4, 3.126, 15.36], [1.263, 2.161, 15.371], [10.102, 8.45, 15.37], [6.99, 7.51, 15.363], [3.651, 6.417, 15.372], [9.287, 11.625, 15.391], [6.157, 10.628, 15.359], [2.904, 9.576, 15.346], [8.575, 1.115, 15.381], [5.257, 0.02, 15.349], [2.093, 12.811, 15.366], [9.81, 3.178, 13.6], [6.513, 2.141, 13.621], [3.245, 1.07, 13.573], [-0.004, -0.007, 13.649], [8.958, 6.358, 13.593], [5.71, 5.31, 13.661], [2.442, 4.285, 13.609], [8.152, 9.573, 13.569], [4.914, 8.498, 13.607], [1.607, 7.468, 13.621], [7.329, 12.784, 13.62], [4.099, 11.691, 13.603], [0.808, 10.638, 13.646], [8.56, 1.063, 10.651], [5.299, 0.0, 10.651], [2.038, 12.757, 10.651], [9.375, 11.694, 10.651], [7.744, 4.252, 10.651], [4.484, 3.189, 10.651], [1.223, 2.126, 10.651], [6.929, 7.442, 10.651], [3.668, 6.378, 10.651], [0.408, 5.315, 10.651], [6.114, 10.631, 10.651], [2.853, 9.568, 10.651], [10.19, 8.505, 10.651], [9.782, 3.189, 8.892], [6.522, 2.126, 8.892], [3.261, 1.063, 8.892], [0.0, 0.0, 8.892], [8.967, 6.378, 8.892], [5.706, 5.315, 8.892], [2.446, 4.252, 8.892], [8.152, 9.568, 8.892], [4.891, 8.505, 8.892], [1.63, 7.442, 8.892], [7.337, 12.757, 8.892], [4.076, 11.694, 8.892], [0.815, 10.631, 8.892], [8.56, 1.063, 7.128], [5.299, 0.0, 7.128], [2.038, 12.757, 7.128], [9.375, 11.694, 7.128], [7.744, 4.252, 7.128], [4.484, 3.189, 7.128], [1.223, 2.126, 7.128], [6.929, 7.442, 7.128], [3.668, 6.378, 7.128], [0.408, 5.315, 7.128], [6.114, 10.631, 7.128], [2.853, 9.568, 7.128], [10.19, 8.505, 7.128]]}}], "notes_on_the_results": {"notes": ["the contact's top layer has distorted, by up to 0.12 Å, as in a charge density wave that fits this cell or by the sheet's pull, while the slab's bottom was held flat, so the barriers and the step in the vacuum level include any change that this makes in the contact"]}, "run_times": ["starting structure from the learned potential PET-MAD (114 atoms): 70 s on 16 vCPUs (AMD EPYC).", "r²SCAN+rVV10 relaxation in our DFT code (114 atoms): 974 s on 60 vCPUs (AMD EPYC).", "r²SCAN+rVV10 single point in our DFT code (114 atoms): 170 s on 60 vCPUs (AMD EPYC).", "r²SCAN+rVV10 single points on the whole and its two parts in our DFT code (114 atoms): 152 s on 60 vCPUs (AMD EPYC)."]}